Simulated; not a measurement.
{"film": "amorphous In–Zn oxide (In:Zn = 1:3)", "defect": "a proton", "series": "Protons in whole cells of amorphous In–Ga–Zn oxides, from film to film", "method": "Plane-wave PAW DFT in our DFT code, at the one k-point (¼, ¼, ¼) and at the film's own fixed lattice. r²SCAN found the structures, with the middle of a smooth cutoff at 330 eV in the searches and then at 540 eV. HSE06, DD-PBE0 and HISS are single points at those structures, at 510 eV. DD-PBE0 has 1/ε∞ = 0.252 of exact exchange, by the film's calculated ε∞, and HISS is a double range-separated hybrid. An even number of electrons was relaxed without spin, and then tested for a lower magnetic state in r²SCAN, but not in the hybrids. \"HSE06, relaxed\" has each structure converged again in HSE06. The search alone was at the k-point (½, ½, ½). A site is named by the metals about its O in the perfect film. The proton was relaxed from three starts on every O, and from more on the lower ones, with no anneal of the film. The hydride was relaxed in holes throughout the cell, and again about the lowest. A minimum or a hop wasn't kept if its atoms that move over 0.5 Å are 20 or more, and form a chain across the cell, and so join their own images. A glass can relax for good when it's disturbed. So at low or limiting minima the defect was undone and the film relaxed, and any gain of over 0.05 eV was added back there, and at each minimum that is nearer to that film than to the first. That test can miss a gain, so a low site may still owe some of its depth to one. It can also find a gain that a form hadn't taken, which puts that form too high. At −1, H was also searched throughout the cell as a hydroxyl beside two electrons that metals trap, mostly by drawing two metals together as the O between them made way. That search was at (¼, ¼, ¼), and passed over any form whose undoing left the glass itself lower. Each such form has its own correction for images. It had no hops, so how fast it arises is unknown. The table's energies are r²SCAN single points at 540 eV on the search's structures. An O's lowest minimum may also be one that the search for hops came upon, and the low sites were searched hardest. The cell's lowest were relaxed again at 540 eV. A linear fit of ours, of the hybrids' energies to interatomic distances, then picked any further minima of charge +1 that a hybrid might put under the lowest, and up to three of those were converged too. One was passed over if it lay in another relaxed film, or if its own or a neighbour's undoing showed a gain in r²SCAN, or by that fit one of over half its depth in a hybrid. No value is the fit's. A formation energy has the Fermi level at the same method's conduction edge, with the atoms at rest, counts O from ½O₂ and H from ½H₂, and has Kumagai and Oba's correction for a charge's images, as the mean over the cell's converged structures at that charge. The level is the Fermi level at which the lowest forms that were found at the two charges tie, wherever they lie in the cell. It's counted from that edge, so one in the gap is negative. Lengths, charges and harmonic wavenumbers are r²SCAN's. In, Ga and Zn count as bonded to O within 2.65, 2.35 and 2.5 Å, and to H within 2.45, 2.2 and 2.25. A bond to O is broken or made if it passes that by 0.15 Å on both sides.", "film's_making": "The film is modelled by 7 cubic, periodic and stoichiometric cells of 153 atoms, with no surface and no hydrogen of their own. A learned potential cooled each from a melt, at 30 K/ps from 1,900 to 700 K, at no pressure. Most compositions were cooled more slowly, but those like this one then tend to crystallise. 3 more of this film's cells were dropped for beginning to crystallise. r²SCAN relaxed the cells to zero pressure, though a cube keeps a shear stress of about 1 GPa, and aged them: it put a vacancy (neutral, and +2) or a proton at each O, or a hydride beside each metal atom, relaxed, undid that and relaxed again, and kept any form that was over 0.04 eV lower with no O–O or metal–metal bond. A wider search can still find lower ones. A sputtered or ALD film isn't made so, and its structure may differ.", "known_errors": "In six cells of different compositions, r²SCAN's search for the proton went on with more starts at every O and about 70% more hops, which lowered the lowest site in one, by 0.06 eV. An anneal by a learned potential, of 32 ps at up to 900 K, then led to a deeper site in two, by 0.12 and 0.18 eV (9 and 15% of the long-range barrier), or in all six, by up to 0.5, if changes that span the cell count. None of those cells was of lowered density. Some of a site's depth in a hybrid may be a gain of the film's that r²SCAN lacks. The remaining tests were of defects at single sites in such films. Forms in five compositions were relaxed again in cells eight times as large, in r²SCAN at the lower cutoff and with no new search. Some bare vacancies then gave their electrons to the band, and fell by 0.4 to 1.5 eV (30% of r²SCAN's gap or more), so the small cell can hold forms that a film wouldn't. They were all three neutral ones whose filled level lay within 0.3 eV of the conduction edge, three of 13 from there to 0.7, and seven of nine at +1 within 0.6, but none of 13 deeper forms. With electrons kept at the defect, 39 levels moved by 0.05 eV (root mean square; 4% of that gap), and 81 formation energies by 0.06, but 20 others, in which more than five atoms move over 0.5 Å, by 0.18 (15%). At the same structures, 16 r²SCAN levels differed in VASP by 0.04 eV, and 40 formation energies by 0.07 (root mean squares; 3 and 5% of the gap). From each method's conduction edge, 29 levels lay on average 0.57 eV higher in r²SCAN than in the RPA with G₀W₀'s edge, and 0.40 higher in HSE06 (19 and 14% of G₀W₀'s gap). DD-PBE0's and HISS's differed from the RPA's by 2 and 5% of it (root mean squares), though their gaps are 17% wider. Those tests were made before the hydroxyl was searched at −1. With about twice the starts its energy stayed within 0.05 eV at 17 of 24 sites, fell at six, by up to 0.3 eV (about 25% of r²SCAN's gap), and rose at one, by 0.4. A site then also starts from the whole cell's other minima, which lowered about one in eight, by a median of 0.3 eV and up to 1.2. Others may be missed by as much. In cells eight times as large, 20 forms with two electrons trapped beside one H were relaxed again too. Five of the nine whose filled level lay over r²SCAN's conduction edge or within 0.3 eV of it gave them to the band, but none of 11 deeper ones. With their electrons kept, their levels moved by 0.05 eV (root mean square; 3% of r²SCAN's gap). With the hydroxyl, 13 r²SCAN levels differed in VASP by 0.02 eV (2% of the gap), and 11 lay on average 0.57 eV over the RPA's, HSE06's 0.36 over, DD-PBE0's 0.04 under and HISS's 0.06 over (19, 12, 1 and 2% of G₀W₀'s gap). The correction for images puts its whole charge at the H, which by a model of two point charges lowers its level by about 0.02 eV.", "lab_check": "We found no measured thermodynamic level or formation energy of this defect in an amorphous film, so those and their trends with composition are unchecked. r²SCAN and HSE06 make H a shallow donor in crystalline ZnO, In₂O₃ and β-Ga₂O₃, as H or muonium is observed to be, while DD-PBE0 and HISS put its (+1/−1) level 0.3 eV under β-Ga₂O₃'s conduction edge. In dense amorphous InGaZnO₄ each method makes the lowest H⁺ stabler than the lowest H⁻ up to the conduction edge, in all eight cells, and in HSE06 no neutral atom was stable at any of 58 sites, as measured carriers and muons imply. A hydroxyl beside two trapped electrons, which was searched after that check, is stabler than the cell's lowest H⁺ at the edge in one of them in DD-PBE0 and HISS, and in none in r²SCAN or HSE06. With no bar set, H⁻'s filled level there (at the 50 or so sites where it stood out from the valence band) was on average 27% shallower in HSE06 than a measured state that grows with H but may be OH's, and 3 to 6% deeper in HISS and DD-PBE0. Five of hydrogen's harmonic wavenumbers in crystalline ZnO and In₂O₃ were 5.3% from measured ones in r²SCAN (root mean square, with the stretches' anharmonicity taken out), which just misses our bar of 5%. HSE06's gap of amorphous InGaZnO₄ is 21% under measured ones, and DD-PBE0's and HISS's are 8 to 9% over.", "cell": {"name": "cell 2", "atoms": "In18 Zn54 O81", "side_Å": 12.27, "film's_density_g/cm³": 6.03, "defects_per_cm³": "5e+20"}, "table_in_r²SCAN": {"columns": "the O and its metals; and at its lowest minimum, H's distances to that O and to the next in Å, the furthest move of an atom of the film in Å, and the energy. Energies are in eV, over the table's lowest.", "rows": ["72 In2Zn2 0.984 1.92 0.5 1.56", "73 InZn4 0.992 1.71 0.3 0.84", "74 InZn3 0.973 1.88 1.2 0.86", "75 InZn3 0.978 2.17 0.6 1.11", "76 Zn4 0.974 2.03 0.8 1.14", "77 In3Zn 1.023 1.52 0.3 0.78", "78 InZn3 0.977 2.05 0.7 1.18", "79 In2Zn2 0.987 1.85 0.6 1.60", "80 InZn4 0.972 1.97 0.3 1.09", "81 InZn2 1.002 1.76 1.1 0.83", "82 InZn3 0.971 2.22 0.4 1.19", "83 InZn3 1.042 1.45 1.2 0.00", "84 In2Zn 0.973 2.00 0.4 0.96", "85 InZn3 0.996 1.75 0.6 0.67", "86 Zn4 1.026 1.51 0.6 0.44", "87 Zn4 0.970 2.48 0.7 1.59", "88 InZn3 1.060 1.42 1.2 0.04", "89 InZn3 0.993 1.65 0.5 1.28", "90 In3Zn 0.981 1.93 0.4 0.95", "91 Zn4 1.010 1.65 0.7 0.75", "92 In2Zn 0.975 2.24 0.2 0.75", "93 In2Zn2 0.993 1.65 0.8 1.70", "94 InZn4 0.995 1.83 1.1 1.08", "95 InZn3 0.983 1.93 0.9 1.17", "96 In2Zn 0.969 2.25 0.3 0.64", "97 Zn4 1.043 1.46 1.5 0.52", "98 InZn3 0.980 1.89 1.1 1.06", "99 In2Zn2 0.982 1.94 1.1 1.04", "100 InZn4 0.982 1.76 1.1 1.26", "101 In2Zn2 1.017 1.59 0.5 1.27", "102 InZn3 1.002 1.60 0.7 0.73", "103 Zn4 0.994 1.78 0.7 1.35", "104 In2Zn2 0.997 1.71 1.1 1.12", "105 Zn4 0.972 2.25 0.6 1.51", "106 InZn3 0.993 1.84 0.8 0.97", "107 In2Zn3 0.997 1.70 0.6 1.11", "108 Zn4 0.971 2.36 0.6 0.73", "109 In2Zn2 0.981 1.77 1.0 1.16", "110 InZn3 1.015 1.63 0.3 1.95", "111 In2Zn2 0.981 1.90 0.5 0.96", "112 InZn3 0.969 2.40 0.5 0.76", "113 In2Zn2 0.986 1.74 1.0 1.01", "114 In2Zn2 0.975 2.17 1.0 1.13", "115 InZn3 0.986 1.86 1.4 0.43", "116 InZn3 0.965 2.59 1.1 0.60", "117 Zn4 0.970 2.29 1.0 0.98", "118 InZn3 0.974 2.11 0.4 0.71", "119 InZn4 0.997 1.80 1.0 1.30", "120 In2Zn2 0.975 2.18 0.7 0.84", "121 InZn4 0.979 1.91 1.2 0.97", "122 In2Zn2 0.991 1.72 0.6 1.17", "123 In3Zn 0.978 2.01 0.4 1.52", "124 In2Zn2 0.975 2.25 1.2 1.19", "125 In2Zn2 0.986 2.05 1.0 1.04", "126 In3Zn 0.971 2.13 0.3 0.85", "127 In2Zn2 0.990 1.88 0.6 0.83", "128 InZn3 0.973 2.41 0.3 1.70", "129 Zn4 0.967 2.41 0.4 0.63", "131 InZn3 1.003 1.64 0.5 1.07", "132 In2Zn2 0.973 2.03 1.4 0.93", "133 InZn4 0.975 1.69 0.5 0.77", "134 InZn3 0.986 1.83 0.7 0.65", "135 InZn3 1.006 1.56 0.4 1.07", "136 InZn2 1.000 1.62 0.2 0.73", "137 InZn3 1.002 1.68 1.9 0.55", "138 Zn4 1.004 1.64 0.7 0.59", "139 Zn4 1.029 1.50 0.5 0.50", "140 Zn4 0.967 2.32 1.1 0.68", "141 InZn3 1.010 1.61 0.3 2.13", "142 InZn3 0.987 1.66 1.0 0.78", "143 InZn3 0.994 1.85 2.1 0.74", "144 InZn3 0.975 2.18 0.7 1.08", "145 In3Zn 1.013 1.62 1.1 0.83", "146 In2Zn2 1.011 1.59 0.6 0.45", "147 InZn3 0.989 1.87 0.8 1.39", "148 Zn4 0.991 1.73 0.6 1.57", "149 InZn3 0.979 1.84 0.9 1.27", "150 Zn4 1.029 1.57 1.9 0.66", "151 InZn3 0.971 2.27 1.2 1.04", "152 In2Zn3 0.999 1.72 0.6 1.79"], "mean_eV": 1.0, "standard_deviation_eV": 0.39, "mean_by_metals_eV": {"In2Zn": "0.78 at 3 sites", "Zn4": "0.91 at 15 sites", "InZn3": "0.97 at 29 sites", "In3Zn": "0.99 at 5 sites", "InZn4": "1.04 at 7 sites", "In2Zn2": "1.12 at 17 sites"}}, "O_on_which_no_minimum_was_kept": {"InZn3": 1}, "cell's_gap_eV": {"r²SCAN": 0.87, "HSE06": 1.97, "DD-PBE0": 2.68, "HISS": 2.86, "HSE06, relaxed": 2.02}, "lowest_at_charge_+1": [{"site": "O 83 (InZn3)", "its_metals_in_the_perfect_film_(and_how_many_O_each_has)": "Zn at 1.89 Å (4 O), Zn at 2.02 Å (4 O), In at 2.13 Å (6 O), Zn at 2.21 Å (5 O)", "hydrogen_is": "a hydroxyl", "hydrogen": [{"nearest_O_Å": 1.039, "next_O_Å": 1.45, "between_those_O_Å": 2.47, "nearest_O's_metals": "Zn at 1.95 Å (4 O), Zn at 2.11 Å (4 O), In at 2.19 Å (6 O)", "Bader_charge_e": 0.63}], "H's_wavenumbers_cm⁻¹": [2305, 1323, 1167], "film's_change": {"furthest_move": "Zn by 1.20 Å", "move_over_0.5_Å": "4 Zn and 4 O", "bonds_broken": "1 In–O and 7 Zn–O", "bonds_made": "1 In–O and 5 Zn–O"}, "atoms_within_3.5_Å_xyz": "H 0.00 0.00 0.00; O -0.77 0.67 0.19; O 0.77 -1.17 -0.38; Zn -0.79 -2.20 0.13; Zn -2.08 -0.08 -1.29; Zn -0.06 2.45 -0.16; In -1.71 0.29 2.13; Zn 2.22 -1.47 0.86; In 1.14 -1.12 -2.45; O -0.90 -0.58 -2.73; O -1.17 -1.88 2.01; O 2.00 2.47 -0.16; O -2.73 -1.81 -0.54; O 2.45 -0.07 2.27", "formation_energy_eV": {"r²SCAN": -1.58, "HSE06": -1.44, "DD-PBE0": -1.14, "HISS": -1.12, "HSE06, relaxed": -1.41}}, {"site": "O 88 (InZn3)", "its_metals_in_the_perfect_film_(and_how_many_O_each_has)": "Zn at 1.97 Å (4 O), Zn at 1.99 Å (5 O), In at 2.07 Å (5 O), Zn at 2.07 Å (5 O)", "hydrogen_is": "a hydroxyl", "hydrogen": [{"nearest_O_Å": 1.057, "next_O_Å": 1.42, "between_those_O_Å": 2.45, "nearest_O's_metals": "Zn at 1.98 Å (4 O), Zn at 1.99 Å (4 O), In at 2.17 Å (5 O)", "Bader_charge_e": 0.63}], "H's_wavenumbers_cm⁻¹": [2096, 1267, 1188], "film's_change": {"furthest_move": "Zn by 1.18 Å", "move_over_0.5_Å": "4 Zn and 4 O", "bonds_broken": "1 In–O and 7 Zn–O", "bonds_made": "1 In–O and 5 Zn–O"}, "atoms_within_3.5_Å_xyz": "H 0.00 0.00 0.00; O 0.51 -0.88 -0.27; O -1.04 0.92 0.30; Zn -1.09 -1.93 0.23; Zn 2.00 -1.24 1.00; Zn -2.29 0.24 -1.13; Zn -0.33 2.65 -0.07; In 0.88 -0.84 -2.40; O -1.15 -0.31 -2.62; In -1.96 0.57 2.19; O -1.42 -1.63 2.10; O 2.19 0.20 2.36; O 1.74 2.73 -0.08; O 2.71 0.19 -2.00; O -2.99 -1.54 -0.47", "formation_energy_eV": {"r²SCAN": -1.54, "HSE06": -1.39, "DD-PBE0": -1.09, "HISS": -1.04, "HSE06, relaxed": -1.36}}], "lowest_H⁻_at_charge_−1,_from_140_starts": [{"hydrogen_is": "H on metal", "hydrogen": [{"nearest_O_Å": 2.49, "its_metals": "Zn at 1.62 Å (3 O), Zn at 1.76 Å (3 O), In at 2.20 Å (5 O)", "Bader_charge_e": -0.47}], "H's_wavenumbers_cm⁻¹": [1716, 946, 703], "film's_change": {"furthest_move": "O by 1.13 Å", "move_over_0.5_Å": "1 O", "bonds_broken": "1 In–O and 2 Zn–O", "bonds_made": "1 In–O"}, "atoms_within_3.5_Å_xyz": "H 0.00 0.00 0.00; Zn -1.26 -0.98 -0.24; Zn 1.51 -0.29 0.85; In 0.76 1.46 -1.46; O 2.31 0.16 -0.91; O -0.96 2.26 -0.60; O 1.03 1.36 1.87; Zn -0.94 1.99 1.44; O -1.84 -1.01 1.67; O 0.04 -0.35 -2.74; O -0.41 -2.67 -0.87; O -2.81 -0.39 -1.33; O 1.65 -1.81 2.06; Zn -2.65 1.63 -1.32", "formation_energy_eV": {"r²SCAN": 1.19, "HSE06": 1.03, "DD-PBE0": 0.71, "HISS": 0.55, "HSE06, relaxed": 1.01}}, {"hydrogen_is": "H on metal", "hydrogen": [{"nearest_O_Å": 2.474, "its_metals": "In at 1.78 Å (4 O), Zn at 1.93 Å (3 O), Zn at 1.99 Å (4 O)", "Bader_charge_e": -0.4}], "H's_wavenumbers_cm⁻¹": [1558, 868, 610], "film's_change": {"furthest_move": "O by 1.51 Å", "move_over_0.5_Å": "1 O", "bonds_broken": "1 In–O and 2 Zn–O", "bonds_made": "1 In–O and 2 Zn–O"}, "atoms_within_3.5_Å_xyz": "H 0.00 0.00 0.00; In 0.53 -0.69 1.56; Zn -1.92 -0.13 0.10; Zn 0.27 1.06 -1.67; O -1.76 0.83 -1.53; O -1.45 -2.02 -0.13; O 0.20 1.56 2.06; O 2.16 0.59 -1.31; Zn -0.16 -2.56 -1.50; Zn 2.82 -0.91 -0.26; O 1.77 -2.30 -1.14; O 0.22 2.98 -1.12; O 2.60 -0.95 1.78; O 0.74 -2.87 1.43; O -2.77 -0.24 1.84; Zn -1.20 2.75 1.51", "formation_energy_eV": {"r²SCAN": 1.28, "HSE06": 1.1, "DD-PBE0": 0.78, "HISS": 0.62, "HSE06, relaxed": 1.07}}], "level_(+1/−1)_with_H⁻_alone_at_−1,_from_the_conduction_edge_eV": {"r²SCAN": 1.39, "HSE06": 1.24, "DD-PBE0": 0.93, "HISS": 0.84, "HSE06, relaxed": 1.21}, "methods_agree_on_its_sign": true, "lowest_hydroxyls_beside_two_trapped_electrons_at_charge_−1,_from_405_starts": [{"hydrogen_is": "a hydroxyl", "hydrogen": [{"nearest_O_Å": 0.973, "next_O_Å": 2.82, "between_those_O_Å": 3.21, "nearest_O's_metals": "Zn at 1.94 Å (4 O), Zn at 2.07 Å (4 O), In at 2.38 Å (6 O)", "Bader_charge_e": 0.53}], "trapped_electrons": {"of_the_highest_filled_level": "In with 3 O has 19% (and gains 0.77 e), Zn with 3 O has 11% (and gains 0.25 e)", "closest_of_those_metals": "In–Zn at 2.59 Å, against 2.94 in the perfect film"}, "H's_wavenumbers_cm⁻¹": [3504, 822, 587], "film's_change": {"furthest_move": "O by 1.72 Å", "move_over_0.5_Å": "1 O and 1 Zn", "bonds_broken": "1 In–O and 2 Zn–O", "bonds_made": "1 In–O and 2 Zn–O"}, "atoms_within_3.5_Å_xyz": "H 0.00 0.00 0.00; O -0.22 0.61 0.72; In 0.12 -2.40 0.13; Zn -1.86 1.59 0.37; Zn 1.52 1.57 1.33; Zn -2.04 -1.55 -1.01; O -0.17 1.56 -2.35; Zn -0.11 -0.39 -2.91; O 2.04 2.12 -0.49; In -0.65 -0.17 2.93; O 1.56 0.10 2.69; O 1.74 -0.84 -2.53; O -0.52 -2.28 2.18; Zn 2.34 0.96 -2.07; O 2.22 -2.50 0.55; O -2.25 1.21 2.23; O -2.10 -0.63 -2.69; Zn 2.84 -1.10 1.72", "formation_energy_eV": {"r²SCAN": 0.76, "HSE06": 0.5, "DD-PBE0": 0.19, "HISS": 0.08, "HSE06, relaxed": 0.47}, "notes": ["Here, in r²SCAN, the highest filled level lies over the conduction edge or within 0.3 eV of it, so in a larger cell the band may take its electrons.", "It came from the search at a single site, whose runs are in that one's record.", "The film doesn't go back once this form is undone, but in r²SCAN stays 0.28 eV over where it began, which could hide a gain of its own."]}, {"hydrogen_is": "a hydroxyl", "hydrogen": [{"nearest_O_Å": 0.97, "next_O_Å": 2.1, "between_those_O_Å": 2.93, "nearest_O's_metals": "Zn at 1.94 Å (4 O), Zn at 2.05 Å (4 O)", "Bader_charge_e": 0.57}], "trapped_electrons": {"of_the_highest_filled_level": "In with 3 O has 21% (and gains 0.71 e), Zn with 3 O has 12% (and gains 0.25 e)", "closest_of_those_metals": "In–Zn at 2.57 Å, against 2.94 in the perfect film"}, "H's_wavenumbers_cm⁻¹": [3631, 854, 656], "film's_change": {"furthest_move": "O by 1.53 Å", "move_over_0.5_Å": "1 O and 1 Zn", "bonds_broken": "1 In–O and 2 Zn–O", "bonds_made": "2 Zn–O"}, "atoms_within_3.5_Å_xyz": "H 0.00 0.00 0.00; O -0.27 0.03 0.93; O -0.30 0.98 -1.84; Zn -1.94 1.01 0.86; Zn 1.28 1.05 1.80; O 1.90 1.61 -0.01; Zn -0.26 -0.96 -2.43; Zn 2.20 0.44 -1.59; In -0.02 -2.82 0.65; O 1.60 -1.37 -2.02; In 0.45 2.99 -0.54; Zn -2.19 -2.11 -0.53; Zn -2.22 1.01 -2.10; O -1.35 2.92 0.46; O -2.25 -1.17 -2.20; O 1.36 -0.41 3.16", "formation_energy_eV": {"r²SCAN": 0.8, "HSE06": 0.56, "DD-PBE0": 0.25, "HISS": 0.19, "HSE06, relaxed": 0.47}, "notes": ["Here, in r²SCAN, the highest filled level lies over the conduction edge or within 0.3 eV of it, so in a larger cell the band may take its electrons.", "Converging it again in HSE06 moved an atom by 0.8 Å, to another structure, whose energy is the one given.", "The film doesn't go back once this form is undone, but in r²SCAN stays 0.28 eV over where it began, which could hide a gain of its own."]}, {"hydrogen_is": "a hydroxyl", "hydrogen": [{"nearest_O_Å": 1.03, "next_O_Å": 1.5, "between_those_O_Å": 2.52, "nearest_O's_metals": "Zn at 2.04 Å (4 O), In at 2.07 Å (5 O), Zn at 2.15 Å (5 O)", "Bader_charge_e": 0.64}], "trapped_electrons": {"of_the_highest_filled_level": "Zn with 3 O has 12% (and gains 0.38 e), Zn with 4 O has 11% (and gains 0.32 e), In with 4 O has 10% (and gains 0.35 e)", "closest_of_those_metals": "Zn–Zn at 2.48 Å, against 2.92 in the perfect film"}, "H's_wavenumbers_cm⁻¹": [2447, 1229, 1066], "film's_change": {"furthest_move": "O by 1.58 Å", "move_over_0.5_Å": "1 O and 1 Zn", "bonds_broken": "1 In–O and 3 Zn–O", "bonds_made": "1 Zn–O"}, "atoms_within_3.5_Å_xyz": "H 0.00 0.00 0.00; O 0.01 -0.73 -0.72; O -0.20 0.92 1.16; Zn -1.92 -1.27 -1.10; In 0.52 -2.55 0.13; Zn 1.66 1.69 1.30; Zn -1.80 1.91 0.66; Zn 0.31 -0.24 -2.79; In -0.10 -0.19 2.97; O 0.23 1.73 -2.42; O -0.13 -2.28 2.10; O -2.79 -1.51 0.60; O 2.38 2.14 -0.49; O 2.02 0.19 2.59; O -1.76 -0.49 -2.82; Zn -3.00 0.03 1.77; O -2.79 1.82 -1.04", "formation_energy_eV": {"r²SCAN": 1.08, "HSE06": 0.88, "DD-PBE0": 0.58, "HISS": 0.59, "HSE06, relaxed": 0.84}, "notes": ["Here, in r²SCAN and HSE06, the highest filled level lies over the conduction edge or within 0.3 eV of it, so in a larger cell the band may take its electrons."]}], "that_level_with_the_lower_of_H⁻_and_a_hydroxyl_beside_two_trapped_electrons_eV": {"r²SCAN": 1.17, "HSE06": 0.97, "DD-PBE0": 0.66, "HISS": 0.6, "HSE06, relaxed": 0.94}, "methods_agree_on_that_one's_sign": true, "note_on_it": "In r²SCAN it rests on a shallow trap, whose electrons the band may take in a larger cell.", "notes": ["The defect was undone at 73 minima of charge +1, and the film gained under 0.05 eV at each."], "run_times": ["rough r²SCAN relaxations of a search, in our DFT code, 174 runs (153 to 154 atoms): 71 to 2,777 s each on 4 vCPUs (AMD EPYC, Intel Xeon).", "r²SCAN single points at the search's sites, with the search for lower states, in our DFT code, 4 runs (154 atoms): 25 to 110 s each on one H200.", "r²SCAN relaxation and single point, in our DFT code, 6 runs (153 to 154 atoms): 11 to 12 s each on one H200.", "single points in HSE06, DD-PBE0, HISS, with the search for lower states, in our DFT code, 15 runs (153 to 154 atoms): 32 to 46 s each on one H200.", "HSE06 relaxation and single point, in our DFT code, 6 runs (153 to 154 atoms): 17 to 25 s each on one H200.", "rough r²SCAN relaxations of a search, in our DFT code (153 atoms): 42 s on 8 vCPUs (AMD EPYC).", "single points in r²SCAN, HSE06, DD-PBE0, HISS, with the search for lower states, in our DFT code (153 atoms): 89 s on one H200.", "single points in HSE06, with the search for lower states, in our DFT code (153 atoms): 28 s on one H200.", "the whole cell's rough r²SCAN force constants, by finite differences, in our DFT code, 12 runs (154 atoms): 96 to 138 s each on one H200.", "r²SCAN saddle search and single point, in our DFT code, 9 runs (154 atoms): 11 to 19 s each on one H200.", "HSE06 saddle search and single point, in our DFT code, 9 runs (154 atoms): 21 to 39 s each on one H200.", "the molecule H₂ in each method, in our DFT code (2 atoms): 55 s on one H200.", "r²SCAN saddle search and single point, in our DFT code, 6 runs (154 atoms): 163 to 276 s each on 8 vCPUs (AMD EPYC).", "single points in HSE06, DD-PBE0, HISS, with the search for lower states, in our DFT code, 6 runs (154 atoms): 38 to 54 s each on one H100.", "HSE06 saddle search and single point, in our DFT code, 6 runs (154 atoms): 26 to 36 s each on one H100.", "the whole cell's rough r²SCAN force constants, by finite differences, in our DFT code, 6 runs (154 atoms): 116 to 145 s each on one H100.", "r²SCAN force constants by finite differences, in our DFT code, 5 runs (154 atoms): 9 to 14 s each on one H200.", "r²SCAN relaxation and single point, in our DFT code, 4 runs (153 to 154 atoms): 121 to 163 s each on 8 vCPUs (AMD EPYC, Intel Xeon).", "single points in HSE06, DD-PBE0, HISS, with the search for lower states, in our DFT code, 2 runs (154 atoms): 545 to 796 s each on 16 vCPUs (AMD EPYC).", "HSE06 relaxation and single point, in our DFT code, 2 runs (154 atoms): 640 to 781 s each on 16 vCPUs (Intel Xeon).", "r²SCAN force constants by finite differences, in our DFT code, 2 runs (154 atoms): 247 to 313 s each on 8 vCPUs (AMD EPYC, Intel Xeon)."]}